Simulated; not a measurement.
{"formula": "ScMgPd4Sn2", "space_group": "R-3m", "property": "optical response and colour of a metal", "method": {"name": "r²SCAN", "program": "dft", "known_error": "In our tests on 21 metals, its reflectance near 633 nm missed the measured one by 4 percentage points in the median, but by 19 to 28 in copper, TiN and AuAl₂, and in an earlier test by 38 in VN."}, "notes": ["The spectrum is that of independent particles, without local fields or spin–orbit coupling. The free electrons' damping isn't calculated, but taken as 0.1 eV. The transitions between bands are smeared by 0.1 eV, and their lifetimes, which would smooth peaks and dips, are left out.", "A reflectance is a flat surface's at normal incidence, and the colour is that of its mirror reflection in daylight. They and ε are means over polarisations. The film is free-standing and has that mean ε, and the sunlight is AM1.5G. The sphere is far smaller than the wavelength, and a value for a range is a mean over photon energy.", "The lowest plasmon is taken as the first energy at which ε₁ rises through zero with an ε₂ under 2, or under 5 if that zero is sharp. The strongest peak of energy loss can lie far higher. Over 8 eV ε₁ often grazes zero, so the plasmon can be many eV wide, and another zero could have counted. Its energy hasn't been tested against measurement."], "structure": {"cell": {"a": 4.594, "c": 22.498}, "sites": [["Sc", "3a", 0, 0, 0], ["Mg", "3b", 0, 0, 0.5], ["Pd", "6c", 0, 0, 0.1252], ["Pd", "6c", 0, 0, 0.3754], ["Sn", "6c", 0, 0, 0.2494]], "relaxed_in": "r²SCAN", "starting_structure": "a calculated one from the Alexandria database"}, "values": {"unscreened_plasma_energy_of_free_electrons_eV": 5.46, "least_unscreened_plasma_energy_over_polarisations_eV": 5.3, "polarisation_of_plasmon_and_onset": "none, as they are those of the mean ε", "lowest_plasmon_eV": 13.16, "interband_onset_eV": null, "reflectance_percent": {"450 nm": 41, "550 nm": 46, "633 nm": 43, "650 nm": 42}, "permittivity_at_633_nm": {"ε1": 1.9, "ε2": 12}, "interband_ε2": {"0.5 eV": 42, "0.75 eV": 21, "1 eV": 14, "1.25 eV": 11, "1.5 eV": 9.4, "2 eV": 12, "3 eV": 10, "5 eV": 8.1}, "colour_CIELAB": {"L*": 73, "a*": -3, "b*": 4, "C*": 5}, "sunlight_absorbed_by_an_opaque_piece_percent": 43, "daylight_through_a_10_nm_film_percent": 34, "width_of_hyperbolic_range_eV": 0.0, "absorption_of_a_small_sphere_in_water_um2_per_um3": {"400 to 700 nm": 20, "700 to 1350 nm": 9.4}, "mean_interband_ε2_from_800_to_2500_nm": 17}, "ground_state": {"method": "r²SCAN", "program": "dft", "energy_above_hull_meV_per_atom": 11, "magnetic_order": "none"}, "notes_on_the_results": {"notes": ["The free electrons' plasma energy is 5.46 eV (5.5 across c and 5.3 along c). The mean ε₁ first rises through zero at 1.84 eV, but with an ε₂ of 11 that is too damped to count as a plasmon. The lowest zero that is sharp, or has little loss, is the plasmon at 13.16 eV.", "Up to 8 eV, the mean ε₂ of the transitions between bands has a local peak of 13 at 2.2 eV. It is already over 1 at 0.3 eV, the lowest energy that is looked at, so no onset is given. A clear window, in which it stays under 1 just above the plasmon, is looked for only where the plasmon lies under 5 eV.", "The absorption of a small sphere of it in water has no strong, clear peak between 0.5 and 5 eV, but rises to 59 μm² per μm³ by 5 eV. The sphere's plasmon needs ε₁ near −3.5 and a small ε₂.", "From 2.12 eV to 2.64 eV, ε₁ is negative for one polarisation and positive for another, and that is the widest of several such stretches. But to count as hyperbolic it has to be larger in size than ε₂ in both, and no such range is 0.05 eV wide. Within that stretch it comes nearest at 2.24 eV, where ε is 1.8 + 12i across c and −2.1 + 14i along c."]}, "run_times": {"this_property": ["r²SCAN single point with independent-particle optics (8 atoms, 500 k-points, 128 bands, k·p interpolation between the k-points): 89 s on 4 vCPUs (AMD EPYC)."]}}